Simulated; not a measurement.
{"formula": "CaWF6", "space_group": "R-3", "property": "infrared spectrum", "method": {"name": "r²SCAN+U (U = 3 eV on W), from the harmonic vibrations at Γ and the Born charges, with those charges from Berry phases, and with the electronic permittivity in HSE06", "program": "dft", "known_error": "In our tests of r²SCAN on 200 measured infrared and Raman lines of 41 crystals, half of the frequencies were within 1.6% and nine in ten within 7%, soft ones worst, but no intensity was compared with a measurement; none of those tests was on a magnet."}, "notes": ["In our tests HSE06's electronic permittivity was 5% below the measured one in MnO, and 7 to 25% below PBEsol+U's in four oxides.", "By symmetry, the optical modes are 3Ag + 3Eg, seen in Raman spectra alone; and 4Au + 4Eu, seen in infrared spectra alone.", "Only a few kinds of bond are examined in naming a mode's motion, so it may also stretch others.", "The lines are at their harmonic, transverse frequencies. Stability away from Γ wasn't calculated. Intensities are areas, averaged over directions and for a mole of the formula as it's written. A relative one has the largest as 100, and is null where symmetry forbids the line. Brackets give the direction of the field that is absorbed. Only the main shares of the kinetic energy are given.", "The values leave out spin–orbit coupling.", "The remaining notes are on the crystal's structure and ground state.", "The gap in r²SCAN+U may be too narrow, but a U on Mo or W can also open a gap in a crystal that is really a metal.", "The magnetic orders were compared without spin–orbit coupling, which is strong on W, and can change which is lowest.", "r²SCAN+U can choose the wrong magnetic order, or give one to a crystal that really has none."], "caution": "The crystal's structure or ground state is in some doubt; see the notes after the results.", "structure": {"cell": {"a": 5.508, "c": 15.131}, "sites": [["Ca", "3a", 0, 0, 0], ["W", "3b", 0, 0, 0.5], ["F", "18f", 0.0263, 0.4051, 0.2453]], "relaxed_in": "r²SCAN+U (U = 3 eV on W)", "starting_structure": "a calculated one from the Materials Project"}, "values": {"infrared_active_lines": 8, "strongest_line_cm-1": 499, "its_intensity_km_per_mol": 1154, "total_intensity_km_per_mol": 2448, "highest_polar_longitudinal_frequency_cm-1": 632, "lines": [{"frequency_cm-1": 65, "symmetry": "Eg", "relative_intensity": null, "raman_active": true, "kinetic_energy": "F 100%", "motion": "turns WF₆ groups"}, {"frequency_cm-1": 126, "symmetry": "Eu (⊥ c)", "relative_intensity": 9, "raman_active": false, "kinetic_energy": "F 91%", "motion": "bends WF₆ groups"}, {"frequency_cm-1": 131, "symmetry": "Eg", "relative_intensity": null, "raman_active": true, "kinetic_energy": "F 100%", "motion": "bends WF₆ groups"}, {"frequency_cm-1": 149, "symmetry": "Ag", "relative_intensity": null, "raman_active": true, "kinetic_energy": "F 100%", "motion": "turns WF₆ groups"}, {"frequency_cm-1": 177, "symmetry": "Au (∥ c)", "relative_intensity": 5, "raman_active": false, "kinetic_energy": "F 71%, Ca 29%", "motion": "bends WF₆ groups"}, {"frequency_cm-1": 194, "symmetry": "Eu (⊥ c)", "relative_intensity": 8, "raman_active": false, "kinetic_energy": "F 47%, Ca 38%, W 15%", "motion": "bends WF₆ groups"}, {"frequency_cm-1": 200, "symmetry": "Au (∥ c)", "relative_intensity": 8, "raman_active": false, "kinetic_energy": "F 82%, W 17%", "motion": "bends WF₆ groups"}, {"frequency_cm-1": 223, "symmetry": "Ag", "relative_intensity": null, "raman_active": true, "kinetic_energy": "F 100%", "motion": "bends WF₆ groups"}, {"frequency_cm-1": 289, "symmetry": "Eu (⊥ c)", "relative_intensity": 19, "raman_active": false, "kinetic_energy": "Ca 44%, F 42%"}, {"frequency_cm-1": 297, "symmetry": "Au (∥ c)", "relative_intensity": 8, "raman_active": false, "kinetic_energy": "Ca 58%, F 29%"}, {"frequency_cm-1": 369, "symmetry": "Eg", "relative_intensity": null, "raman_active": true, "kinetic_energy": "F 100%", "motion": "stretches W–F antisymmetrically"}, {"frequency_cm-1": 499, "symmetry": "Eu (⊥ c)", "relative_intensity": 100, "raman_active": false, "kinetic_energy": "F 86%", "motion": "stretches W–F antisymmetrically"}, {"frequency_cm-1": 513, "symmetry": "Au (∥ c)", "relative_intensity": 56, "raman_active": false, "kinetic_energy": "F 84%, W 15%", "motion": "stretches W–F antisymmetrically"}, {"frequency_cm-1": 638, "symmetry": "Ag", "relative_intensity": null, "raman_active": true, "kinetic_energy": "F 100%", "motion": "stretches W–F symmetrically"}]}, "ground_state": {"method": "r²SCAN+U", "program": "dft", "energy_above_hull_meV_per_atom": 0, "magnetic_order": "ferromagnetic", "kind_of_order_is_decided_in_this_method": false}, "notes_on_the_results": {"notes": ["The Born charges, as means over directions and each element's atoms, are 2.59 for Ca, 4.12 for W and −1.12 for F. A line's dipole needn't follow from the mean Born charges, since their principal values run from −2.19 to −0.56 for F.", "The remaining notes are on the crystal's structure and ground state.", "The magnetic order is undecided, since the lowest states are too close to rank with confidence.", "The gap depends on the order: in r²SCAN+U and on the same k-points, another state, with opposed spins and no net moment, has a gap that is 0.13 eV wider."]}, "run_times": {"this_property": ["r²SCAN+U finite-difference Γ-point phonons with their ground state (8 atoms, 5×5×5 k-mesh, spin-polarised): 3.1 min on 16 vCPUs (AMD EPYC).", "r²SCAN+U single point with Berry-phase polarisation (8 atoms, 6×6×6 k-mesh, spin-polarised): 12 s on 4 vCPUs (AMD EPYC).", "r²SCAN+U single point with Berry-phase polarisation, 8 runs (8 atoms, 6×6×6 k-mesh, spin-polarised): 14 to 19 s each on 16 vCPUs (AMD EPYC), summing to 2.2 min.", "HSE06 single point (8 atoms, 50 k-points, spin-polarised): 38 s on 16 vCPUs (AMD EPYC).", "HSE06 DFPT permittivity and Born charges with their ground state (8 atoms, 50 k-points, further k-points of its own for the field's response, spin-polarised): 97 s on 16 vCPUs (AMD EPYC).", "Together these used 2.0 vCPU-hours."]}}